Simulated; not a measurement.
{"formula": "C3H5KN2O5", "space_group": "Pnnm", "property": "effective masses", "method": {"name": "r²SCAN+rVV10 without spin–orbit coupling or phonons, as the bare bands' conductivity masses, averaged over each edge's carriers at 300 K", "program": "The DFT code and BoltzTraP2 26.3.1"}, "notes": ["A carrier's mass is the harmonic mean over directions.", "The distance to the next band is the least at one k-point, among the states within 0.1 eV of the edge.", "Values are capped at 50 mₑ. A heavier mass is only rough, and the interpolation's noise can make it far too light.", "Coordinates of k are in the reciprocal axes of the conventional cell.", "The remaining notes are on the crystal's structure and ground state.", "The gap in r²SCAN+rVV10 is typically 20 to 30% too narrow, by our tests."], "caution": "Some of these results are doubtful; see the notes after them.", "structure": {"cell": {"a": 7.669, "b": 12.686, "c": 6.531}, "sites": [["K", "4e", 0, 0, 0.2439], ["C", "4g", 0.1692, 0.2474, 0], ["C", "4g", 0.3637, 0.8584, 0], ["C", "4g", 0.3712, 0.2514, 0], ["O", "4g", 0.0946, 0.3349, 0], ["O", "4g", 0.0991, 0.1584, 0], ["O", "4g", 0.2171, 0.5381, 0], ["O", "4g", 0.3048, 0.9493, 0], ["O", "4g", 0.4446, 0.3375, 0], ["N", "4g", 0.2629, 0.7731, 0], ["N", "4g", 0.4547, 0.1573, 0], ["H", "4g", 0.1111, 0.5799, 0], ["H", "4g", 0.1315, 0.785, 0], ["H", "4g", 0.1795, 0.4642, 0], ["H", "4g", 0.3165, 0.7001, 0], ["H", "4g", 0.3831, 0.0889, 0]], "relaxed_in": "r²SCAN+rVV10", "starting_structure": "a measured one from the Crystallography Open Database"}, "values": {"electron_mass_mₑ": 7.1, "electron_masses_by_direction_mₑ": {"along c": 5.0, "along a": 5.3, "along b": 27}, "electron_density_of_states_mass_mₑ": 8.5, "effective_density_of_conduction_states_at_300_K_per_cm3": 6.2e+20, "conduction_bottom_at": "Γ", "distance_to_the_next_conduction_band_eV": 0.0, "hole_mass_mₑ": 2.7, "hole_masses_by_direction_mₑ": {"along a": 1.1, "along b": 5.6, "along c": "over 50"}, "hole_density_of_states_mass_mₑ": 7.7, "effective_density_of_valence_states_at_300_K_per_cm3": 5.4e+20, "valence_top_at": "zone-boundary point k = (0.5, 0.5, 0.5)", "distance_to_the_next_valence_band_eV": 0.0}, "ground_state": {"method": "r²SCAN+rVV10", "program": "dft", "energy_above_hull_meV_per_atom": 56, "magnetic_order": "none"}, "notes_on_the_results": {"notes": ["Holes, whose edge lies at the zone-boundary point k = (0.5, 0.5, 0.5): 1.09 mₑ along a, 5.63 along b and 190 along c, with a harmonic mean of 2.73. Their density-of-states mass, with all bands and valleys, is 7.72 mₑ. Two bands meet at the edge, to within 5 meV.", "The remaining notes are on the crystal's structure and ground state.", "Its volume ends 7% smaller than in the measured structure from which it began."], "on_the_method": {"known_error": "We have no test on bands as narrow as its electrons', whose masses depend strongly on the functional, and whose real carriers often hop as small polarons, while in our tests the holes' masses of nine semiconductors were 13% off HSE06's."}}, "run_times": {"this_property": ["r²SCAN+rVV10 single point with band energies, 6 runs (64 atoms, 18 k-points): from 9 s (bands at 2 k-points) to 63 s (bands at 320 k-points) on 16 vCPUs (AMD EPYC), summing to 4.4 min.", "BoltzTraP2, band interpolation and Boltzmann transport (64 atoms, 10 bands, 399 irreducible k-points): 5 s on 4 vCPUs (AMD EPYC).", "Together these used 70 vCPU-minutes."]}}